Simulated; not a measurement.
{"series": "The residual resistivity of VSi2 (C40) with vacancies on sites of Si", "what_changes": "their number", "about": "These values are gathered from the members' own records, and the series may have further members that aren't given here. A pair of members is compared in the methods that have both. The methods disagree on it if two put it in opposite orders, each by more than any stated margin, and it's otherwise too close to tell if one is within that margin. Signs are counted likewise. A percentage is null where the mean size is within the margin. Agreement between methods doesn't show that they're right.", "quantities": [{"quantity": "the residual resistivity, in µΩ·cm", "methods_and_checks": ["The Kubo–Greenwood formula on plane-wave DFT in VASP, with our own extrapolation from an added scattering rate η to none, in three random supercells of about 200 sites, with their atoms at rest after relaxations by a learned potential and then PBEsol. The cells' scatter leaves a value unsure by several per cent or more, in all the methods alike, so close members' order is unsure. We didn't calculate whether a crystal would hold so much disorder. We compared about 680 of our results with about 3 defects for each 100 sites, in PBEsol, with the dilute limit by another method and program, which they needn't match exactly. In hosts with ample carriers, about 530 defects with no spin gave a median of 0.99 times that limit, with four fifths between 0.78 and 1.22 times, and all between 0.3 and 2.5. Another 70 weak scatterers, whose limit is under 5 µΩ·cm, gave 0.8 to 2.3 times, and 34 that were run with spin 0.2 to 1.9. In semimetals and other hosts with few carriers, 46 gave 0.1 to 3.3 times. That leaves out the cases that we call unresolved and ten whose guests lay in another place, and no larger amount was compared. The functionals share these errors, so their spread is no bound on them. This method narrowly passed its lab check on crystals. r²SCAN (or PBEsol, for three with moments) was off by a factor of 1.32 on average, where our limit for passing is 1.35, against the measured residual resistivities of 21 crystals with 2 to 26% of vacancies or solutes. It gave 0.6 to 1.3 times the measured value, but 3.5 times for one nitride whose perfect crystal is unstable. It put in the right order all ten pairs that differ only in amount, and whose measured values differ by over 20%. None had interstitials or exchanged atoms, and none was of NiAl, TiN, Ru, Mo, Rh or Ir."], "members": [{"member": "3.2 for each 100 of all its sites, which is 5% of its Si sites", "note": "Its moments began parallel, and its electrons' spins never flip. Unaligned moments or spin–orbit coupling could raise the value. r²SCAN tends to overestimate metals' moments. The perfect crystal should give zero, but gives 19 µΩ·cm in PBEsol, 17 µΩ·cm in r²SCAN and 19 µΩ·cm in LDA, as the fit can take low transitions between a crystal's own bands for scattering. This value may be too high by about as much. The perfect crystal has few or slow carriers, which so few k-points sample poorly, so with few or weak defects the value may be off severalfold. ", "PBEsol": 126.0, "r²SCAN": 129.0, "LDA": 127.0}, {"member": "5.8 for each 100 of all its sites, which is 9% of its Si sites", "note": "Its moments began parallel, and its electrons' spins never flip. Unaligned moments or spin–orbit coupling could raise the value. r²SCAN tends to overestimate metals' moments. The perfect crystal should give zero, but gives 19 µΩ·cm in PBEsol, 17 µΩ·cm in r²SCAN and 19 µΩ·cm in LDA, as the fit can take low transitions between a crystal's own bands for scattering. This value may be too high by about as much. The perfect crystal has few or slow carriers, which so few k-points sample poorly, so with few or weak defects the value may be off severalfold. ", "PBEsol": 164.0, "r²SCAN": 177.0, "LDA": 165.0}, {"member": "12.2 for each 100 of all its sites, which is 18% of its Si sites", "note": "Its moments began parallel, and its electrons' spins never flip. Unaligned moments or spin–orbit coupling could raise the value. r²SCAN tends to overestimate metals' moments. The perfect crystal should give zero, but gives 19 µΩ·cm in PBEsol and 19 µΩ·cm in LDA, as the fit can take low transitions between a crystal's own bands for scattering. But these cells' spectrum in PBEsol is flat on average up to 0.3 eV, and each method's value is within 10% of what its lowest 0.05 eV gives with no fit, so the fit probably doesn't err so here. The perfect crystal has few or slow carriers, which so few k-points sample poorly, so with few or weak defects the value may be off severalfold. In the relaxation up to 19% of a cell's atoms on sites moved by over 0.6 Å, so the lattice has partly rebuilt itself, and the name says only how it began. A cell changed its shape by 6%, which a film's surroundings might not allow.", "PBEsol": 205.0, "r²SCAN": 226.0, "LDA": 204.0}], "agreement": {"margin": 2.0, "all methods": {"on_each_member's_sign": {"agree": 3, "disagree": 0}, "on_each_pair's_order": {"agree": 3, "disagree": 0}}, "r²SCAN against PBEsol": {"on_each_member's_sign": {"agree": 3, "disagree": 0}, "on_each_pair's_order": {"agree": 3, "disagree": 0}, "mean_difference": 12.3, "mean_absolute_difference_as_percent_of_the_mean_size": 7.5, "mean_absolute_difference_in_changes_between_members_as_percent_of_their_mean_size": 22.8}, "LDA against PBEsol": {"on_each_member's_sign": {"agree": 3, "disagree": 0}, "on_each_pair's_order": {"agree": 3, "disagree": 0}, "mean_difference": 0.333, "mean_absolute_difference_as_percent_of_the_mean_size": 0.6, "mean_absolute_difference_in_changes_between_members_as_percent_of_their_mean_size": 2.5}}}]}